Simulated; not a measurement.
{"formula": "C17H14CuN5S", "space_group": "P-1", "property": "orbital make-up of the electronic states", "method": {"name": "r²SCAN+rVV10, with Löwdin's projections of the states", "program": "our DFT code", "known_error": "In our tests on 61 crystals, our DFT code and VASP agreed within 0.05 eV on a centre and 1 point on a share nine times in ten, but another choice of orbitals often changes a share by 10 to 60% of itself, and typically moves a centre by 0.1 eV, or by 0.3 for an early metal's d and 0.7 for a metal's p."}, "notes": ["Our DFT code projects the states on free atoms' orbitals, made orthogonal by Löwdin's method, and our own script averages over energy, so counts and shares are approximate.", "A shell's centre is the mean energy of the middle 80% of its filled states, over all its element's atoms, and its marks are the means around their 10% and 90% points. Its count includes its share of the bonds, so a formally empty shell has one too.", "Energies are from the valence-band top, and states are counted down to −12 eV. A shell may have gaps between its marks, so its centre is a mean and needn't be a level. Weight in a distant band can pull a mark far out, and the centre too.", "The shares of the highest filled and the lowest empty state are means over any states that are degenerate with them. Those within 0.3 eV can differ, since a flatter band nearby can outweigh that state.", "The rest of the states lies in shells that aren't named, such as most elements' outer s, or in no orbital, as between the atoms. Most metals' empty p shells aren't projected on, so their neighbours' counts and shares take in part of that weight.", "The remaining notes are on the crystal's structure and ground state.", "r²SCAN+rVV10 puts Cu's and Ag's filled d levels too high, so such a compound's gap is typically 0.6 to 1.1 eV too narrow, and can close."], "caution": "Some of these results are doubtful; see the notes after them.", "values": {"filled_shells": {"Cu 3d": {"electrons_per_atom": 9.7, "centre_eV": -0.94, "lower_mark_eV": -3.5, "upper_mark_eV": -0.2}, "C 2p": {"electrons_per_atom": 2.5, "centre_eV": -6.41, "lower_mark_eV": -9.9, "upper_mark_eV": -2.6}, "N 2p": {"electrons_per_atom": 3.2, "centre_eV": -6.0, "lower_mark_eV": -9.5, "upper_mark_eV": -2.5}, "H 1s": {"electrons_per_atom": 0.6, "centre_eV": -7.4, "lower_mark_eV": -10.4, "upper_mark_eV": -5.0}, "S 3p": {"electrons_per_atom": 4.4, "centre_eV": -3.82, "lower_mark_eV": -7.5, "upper_mark_eV": -1.0}}, "shares_within_0.3_eV_of_the_valence_band_top_percent": {"Cu 3d": 68, "S 3p": 15, "N 2p": 9, "C 2p": 2, "the rest": 5}, "shares_within_0.3_eV_of_the_conduction_band_bottom_percent": {"C 2p": 83, "N 2p": 8, "H 1s": 1, "the rest": 7}, "shares_of_the_highest_filled_state_percent": {"Cu 3d": 68, "S 3p": 13, "N 2p": 11, "C 2p": 3, "the rest": 6}, "shares_of_the_lowest_empty_state_percent": {"C 2p": 81, "N 2p": 9, "H 1s": 2, "the rest": 7}}, "structure": {"cell": {"a": 7.349, "b": 9.634, "c": 12.337, "alpha": 85.67, "beta": 73.87, "gamma": 69.6}, "sites": [["Cu", "2i", 0.1626, 0.0887, 0.1516], ["C", "2i", 0.0134, 0.5219, 0.7662], ["C", "2i", 0.0517, 0.2352, 0.484], ["C", "2i", 0.0775, 0.8926, 0.3495], ["C", "2i", 0.0783, 0.1163, 0.5563], ["C", "2i", 0.0797, 0.3699, 0.748], ["C", "2i", 0.0829, 0.5741, 0.843], ["C", "2i", 0.1369, 0.6542, 0.4907], ["C", "2i", 0.1415, 0.7042, 0.9546], ["C", "2i", 0.1815, 0.9152, 0.6522], ["C", "2i", 0.2097, 0.2713, 0.8057], ["C", "2i", 0.2158, 0.474, 0.8994], ["C", "2i", 0.2658, 0.782, 0.3256], ["C", "2i", 0.2801, 0.3214, 0.8832], ["C", "2i", 0.2933, 0.6627, 0.3971], ["C", "2i", 0.3927, 0.5126, 0.0372], ["C", "2i", 0.4024, 0.9285, 0.9266], ["C", "2i", 0.4434, 0.9543, 0.4845], ["N", "2i", 0.0078, 0.0199, 0.2914], ["N", "2i", 0.0392, 0.7172, 0.8798], ["N", "2i", 0.242, 0.9911, 0.5596], ["N", "2i", 0.25, 0.5614, 0.97], ["N", "2i", 0.2866, 0.9734, 0.0142], ["H", "2i", 0.0265, 0.3267, 0.6892], ["H", "2i", 0.0928, 0.4023, 0.2752], ["H", "2i", 0.1717, 0.2419, 0.4115], ["H", "2i", 0.1403, 0.7953, 1.0011], ["H", "2i", 0.1634, 0.5593, 0.5448], ["H", "2i", 0.2547, 0.153, 0.7911], ["H", "2i", 0.282, 0.8129, 0.6753], ["H", "2i", 0.3505, 0.5975, 0.1023], ["H", "2i", 0.3765, 0.2442, 0.9297], ["H", "2i", 0.3849, 0.7901, 0.2533], ["H", "2i", 0.3824, 0.4106, 0.0795], ["H", "2i", 0.4385, 0.5741, 0.38], ["H", "2i", 0.4335, 0.9749, 0.3976], ["H", "2i", 0.4774, 0.1639, 0.5094], ["S", "2i", 0.4302, 0.1345, 0.1939]], "relaxed_in": "r²SCAN+rVV10", "starting_structure": "a measured one from the Crystallography Open Database"}, "ground_state": {"method": "r²SCAN+rVV10", "program": "our DFT code", "energy_above_hull_meV_per_atom": 193, "magnetic_order": "none"}, "notes_on_the_results": {"notes": ["What a shell has below the lowest energy that is counted, as in the 2s bands of N, O and F, is left out, so its count can be short. That limit may run through a band here, so the marks and centres of H 1s may depend on it."]}, "run_times": {"this_property": ["Our DFT code, r²SCAN+rVV10 single point with density of states (76 atoms, 36 k-points, 270-point k-mesh for the density of states): 3.6 min on 16 vCPUs (AMD EPYC)."]}}